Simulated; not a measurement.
{"formula": "La2CeCuS5", "space_group": "Cmc2_1", "property": "Bader charges", "method": {"name": "r²SCAN, with Bader's analysis of the density", "program": "our DFT code", "known_error": "In our tests on over 100 crystals, our DFT code's and VASP's mean charges of an element differed by 0.01 e in the median, and by about 0.3 e at most, in perchlorates, where our DFT code's match a calculation with all the electrons."}, "notes": ["Sites are numbered by element in the order of the structure's list, and are given only where an element's atoms differ by 0.05 e or more.", "A Bader charge is not an oxidation state: in a salt it's usually smaller, and in an alloy it also counts how the atoms share the space.", "Our own script averages the atoms' charges, and gives any maximum of the density on a bond between two like atoms of a non-metal or metalloid to those atoms.", "Electrons between the atoms, as in an electride, count as an atom's unless the density has a maximum there.", "The remaining notes are on the crystal's structure and ground state.", "r²SCAN leaves the 4f electron of trivalent Ce at the Fermi level, which can make an insulator a metal. A partly filled 4f shell has several states in r²SCAN, and a calculation can end in one that is up to 0.1 eV per atom above the lowest.", "r²SCAN can give a metal moments that are too large, or that the real one lacks, and can choose the wrong order."], "caution": "The crystal's structure or ground state is in some doubt; see the notes after the results.", "structure": {"cell": {"a": 4.012, "b": 16.764, "c": 12.24}, "sites": [["La", "4a", 0, 0.1123, 0], ["La", "4a", 0, 0.1203, 0.3448], ["Ce", "4a", 0, 0.1765, 0.6635], ["Cu", "4a", 0, 0.4537, 0.2733], ["S", "4a", 0, 0.0121, 0.6875], ["S", "4a", 0, 0.2972, 0.0007], ["S", "4a", 0, 0.3192, 0.3292], ["S", "4a", 0, 0.3442, 0.6723], ["S", "4a", 0, 0.4904, 0.9428]], "relaxed_in": "r²SCAN", "starting_structure": "a calculated one from the Alexandria database"}, "values": {"mean_charges_e": {"La": 1.91, "Ce": 1.84, "Cu": 0.42, "S": -1.22}, "charges_of_unlike_sites_e": {"S1": -1.1, "S2": -1.28, "S3": -1.23, "S4": -1.29, "S5": -1.19}, "mean_basin_volumes_Å3": {"La": 20.8, "Ce": 19.7, "Cu": 13.1, "S": 26.3}}, "ground_state": {"method": "r²SCAN", "program": "our DFT code", "energy_above_hull_meV_per_atom": 27, "magnetic_order": "ferromagnetic", "kind_of_order_is_decided_in_this_method": false}, "notes_on_the_results": {"notes": ["The remaining notes are on the crystal's structure and ground state.", "The magnetic order is undecided, since the states that were compared may fill their orbitals differently."]}, "run_times": {"this_property": ["Our DFT code, r²SCAN single point with Bader charges (18 atoms, 240 k-points, spin-polarised): 3.7 min on 16 vCPUs (Intel Xeon)."]}}